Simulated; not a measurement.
{"formula": "Rb6BaBr8", "space_group": "Fm-3m", "property": "spin–orbit splittings at the band edges", "method": {"name": "r²SCAN with spin–orbit coupling", "program": "dft", "known_error": "In our tests on 11 semiconductors with no atom heavier than tellurium, r²SCAN's split-off energies were typically 5% under the measured ones (in Carrier and Wei, arXiv:cond-mat/0403409), while its gaps are usually too narrow, and its spin splittings have had only one test against measurement (Sakano et al., arXiv:1205.3005)."}, "notes": ["The bands, and so the gap, were made self-consistent with spin–orbit coupling, with no atom moved.", "The crystal has an inversion, which with time reversal keeps every level twofold, so no band's spins are split.", "The remaining notes are on the crystal's structure and ground state.", "The gap of a halide in r²SCAN+rVV10 is typically 25 to 35% too narrow, by our tests."], "values": {"r²SCAN_gap_without_the_coupling_eV": 5.14, "r²SCAN_gap_with_the_coupling_eV": 4.98, "valence_top_at": "Γ", "conduction_bottom_at": "Γ", "valence_spin_splitting_meV": 0, "valence_spin_splitting_coefficient_α_eV_Å": 0, "conduction_spin_splitting_meV": 0, "conduction_spin_splitting_coefficient_α_eV_Å": 0}, "structure": {"cell": {"a": 13.718}, "sites": [["Rb", "24d", 0, 0.25, 0.25], ["Ba", "4a", 0, 0, 0], ["Br", "8c", 0.25, 0.25, 0.25], ["Br", "24e", 0.233, 0, 0]], "relaxed_in": "r²SCAN+rVV10", "starting_structure": "a calculated one from the Alexandria database"}, "ground_state": {"method": "r²SCAN+rVV10", "program": "dft", "energy_above_hull_meV_per_atom": 37, "magnetic_order": "none"}, "notes_on_the_results": {"notes": ["Without the coupling, the valence edge at Γ is a threefold level. With it, the second pair of levels there lies under 1 meV lower than the first, and the third 130 meV lower. The closest fit to one threefold level has a split-off energy of 130 meV. That doesn't count as a value, since without the coupling another level lies only 121 meV beyond it, and may be among those pairs.", "Without the coupling, the conduction edge isn't a threefold level that lies clear of the other bands, so it gets no split-off energy."]}, "run_times": {"this_property": ["r²SCAN single point, 2 runs (15 atoms): 3 s (16 k-points) and 5 s (4×4×4 k-mesh) on 4 vCPUs (AMD EPYC).", "r²SCAN single point with band energies, 2 runs (15 atoms, 16 k-points): 12 s (bands at 2 k-points) and 28 s (bands at 22 k-points) on 4 vCPUs (AMD EPYC).", "r²SCAN+SOC single point with band energies (15 atoms, 16 k-points, with a search for the band edges over many further k-points): 8 s on 16 vCPUs (AMD EPYC).", "Together these used 5.3 vCPU-minutes."]}}